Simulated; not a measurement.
{"formula": "Ca8Ga2Al", "space_group": "Immm", "property": "Bader charges", "method": {"name": "r²SCAN, with Bader's analysis of the density", "program": "our DFT code", "known_error": "In our tests on over 100 crystals, our DFT code's and VASP's mean charges of an element differed by 0.01 e in the median, and by about 0.3 e at most, in perchlorates, where our DFT code's match a calculation with all the electrons."}, "notes": ["Sites are numbered by element in the order of the structure's list, and are given only where an element's atoms differ by 0.05 e or more.", "A Bader charge is not an oxidation state: in a salt it's usually smaller, and in an alloy it also counts how the atoms share the space.", "Our own script averages the atoms' charges, and gives any maximum of the density on a bond between two like atoms of a non-metal or metalloid to those atoms.", "Electrons between the atoms, as in an electride, count as an atom's unless the density has a maximum there."], "caution": "The crystal's structure or ground state is in some doubt; see the notes after the results.", "structure": {"cell": {"a": 5.198, "b": 8.184, "c": 15.77}, "sites": [["Ca", "4g", 0, 0.3014, 0], ["Ca", "4i", 0, 0, 0.1501], ["Ca", "8l", 0, 0.2196, 0.3405], ["Ga", "4j", 0.5, 0, 0.3124], ["Al", "2b", 0, 0.5, 0.5]], "relaxed_in": "r²SCAN", "starting_structure": "a calculated one from the Alexandria database"}, "values": {"mean_charges_e": {"Ca": 1.16, "Ga": -3.09, "Al": -3.08}, "charges_of_unlike_sites_e": {"Ca1": 1.12, "Ca2": 1.09, "Ca3": 1.21}, "mean_basin_volumes_Å3": {"Ca": 18.7, "Ga": 60.6, "Al": 64.5}}, "ground_state": {"method": "r²SCAN", "program": "our DFT code", "energy_above_hull_meV_per_atom": 74, "magnetic_order": "ferromagnetic", "kind_of_order_is_decided_in_this_method": false}, "notes_on_the_results": {"notes": ["The remaining notes are on the crystal's structure and ground state.", "Another structure of this formula, one from Alexandria in space group C2/m, lies 67 meV per atom below the crystal.", "The magnetic order is undecided, since the lowest states are too close to rank with confidence. DFT often gives a metal weak moments that the real one lacks, so this one's may not be real."]}, "run_times": {"this_property": ["Our DFT code, r²SCAN single point with Bader charges (11 atoms, 300 k-points, spin-polarised): 55 s on 16 vCPUs (Intel Xeon)."]}}